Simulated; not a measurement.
{"formula": "TlIn2Br2Cl", "space_group": "I4/mmm", "property": "band gap", "method": {"name": "HSE06, without phonons or spin–orbit coupling, but for the values that name the coupling", "program": "dft", "known_error": "In our tests on 150 semiconductors to which it gave 1 to 4 eV, HSE06 missed the measured gap by 0.3 eV on average, and was up to about 1 eV too narrow in ionic ones."}, "notes": ["The change that spin–orbit coupling makes to the gap is from HSE06 made self-consistent with it.", "In our tests on five halides of Tl or Pb, HSE06's gap with the coupling was 0.4 to 1.0 eV narrower than the measured one.", "Coordinates of k are in the reciprocal axes of the conventional cell."], "values": {"band_gap_eV": 1.7, "gap_type": "direct", "valence_top_at": "zone-boundary point k = (0.5, 0, 0.5)", "conduction_bottom_at": "zone-boundary point k = (0.5, 0, 0.5)", "least_direct_gap_eV": 1.7, "band_gap_with_spin_orbit_eV": 1.59, "least_direct_gap_with_spin_orbit_eV": 1.59}, "structure": {"cell": {"a": 4.586, "c": 19.461}, "sites": [["Tl", "2a", 0, 0, 0], ["In", "4e", 0, 0, 0.3377], ["Br", "4e", 0, 0, 0.1701], ["Cl", "2b", 0, 0, 0.5]], "relaxed_in": "r²SCAN+rVV10", "starting_structure": "a calculated one from the Alexandria database"}, "ground_state": {"method": "r²SCAN+rVV10", "program": "dft", "energy_above_hull_meV_per_atom": 75, "band_gap_eV": 1.28, "band_gap_with_spin_orbit_eV": 1.17, "magnetic_order": "none"}, "run_times": {"this_property": ["HSE06 single point (6 atoms, 72 k-points): 9 s on 16 vCPUs (Intel Xeon).", "HSE06 single point with band energies (6 atoms, 25 k-points, bands at 1 k-point): 7 s on 16 vCPUs (Intel Xeon).", "HSE06+SOC single point with band energies (6 atoms, 25 k-points, bands at 1 k-point): 21 s on 16 vCPUs (Intel Xeon).", "Together these used 9.9 vCPU-minutes."]}}